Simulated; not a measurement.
{"formula": "Ag3ZnGa", "space_group": "C2/m", "property": "Bader charges", "method": {"name": "r²SCAN, with Bader's analysis of the density", "program": "our DFT code", "known_error": "In our tests on over 100 crystals, our DFT code's and VASP's mean charges of an element differed by 0.01 e in the median, and by about 0.3 e at most, in perchlorates, where our DFT code's match a calculation with all the electrons."}, "notes": ["Sites are numbered by element in the order of the structure's list, and are given only where an element's atoms differ by 0.05 e or more.", "A Bader charge is not an oxidation state: in a salt it's usually smaller, and in an alloy it also counts how the atoms share the space.", "Our own script averages the atoms' charges, and gives any maximum of the density on a bond between two like atoms of a non-metal or metalloid to those atoms.", "Electrons between the atoms, as in an electride, count as an atom's unless the density has a maximum there."], "caution": "The crystal's structure or ground state is in some doubt; see the notes after the results.", "structure": {"cell": {"a": 8.186, "b": 5.175, "c": 9.201, "beta": 116.5}, "sites": [["Ag", "4i", 0.0659, 0, 0.2798], ["Ag", "4i", 0.2838, 0, 0.7226], ["Ag", "4i", 0.3321, 0, 0.1625], ["Zn", "4g", 0, 0.2494, 0], ["Ga", "4h", 0, 0.2647, 0.5]], "relaxed_in": "r²SCAN", "starting_structure": "a calculated one from the Alexandria database"}, "values": {"mean_charges_e": {"Ag": -0.14, "Zn": 0.21, "Ga": 0.2}, "charges_of_unlike_sites_e": {"Ag1": -0.15, "Ag2": -0.16, "Ag3": -0.1}, "mean_basin_volumes_Å3": {"Ag": 18.9, "Zn": 13.7, "Ga": 16.7}}, "ground_state": {"method": "r²SCAN", "program": "our DFT code", "energy_above_hull_meV_per_atom": 85, "magnetic_order": "none"}, "notes_on_the_results": {"notes": ["The remaining notes are on the crystal's structure and ground state.", "The crystal's relaxation moved far from the starting structure.", "The crystal's structure is within 0.1 Å of space group Fmmm."]}, "run_times": {"this_property": ["Our DFT code, r²SCAN single point with Bader charges (10 atoms, 480 k-points): 24 s on 16 vCPUs (Intel Xeon)."]}}